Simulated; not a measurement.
{"formula": "Li", "space_group": "Im-3m", "property": "the elastic constants, and the bulk, shear and Young's moduli", "method": {"name": "small strains, starting from the crystal as relaxed in revPBE", "program": "our DFT code", "run_in": "revPBE", "as_run": ["Our DFT code strained the relaxed crystal, in revPBE."], "in_general": "The cell is strained slightly along each independent direction, its atoms are relaxed, and the elastic constants are read from the stresses, in the ground state's own method and magnetic order. The moduli are Hill's means for a dense polycrystal at 0 K. They say how a perfect crystal gives at first, and nothing of when it yields or breaks. Our DFT code, VASP or ABINIT gives the forces and stresses, and our own scripts fit the constants to them. Outside our DFT code they also relax the atoms, and they correct VASP's stress for its cutoff."}, "notes": ["Our DFT code strained the relaxed crystal, in revPBE."], "caution": "Some of these results are doubtful; see the notes after them.", "values": {"bulk_modulus_in_GPa": 13, "shear_modulus_in_GPa": 5, "Young's_modulus_in_GPa": 12}, "structure": {"cell": {"a": 3.484}, "sites": [["Li", "2a", 0, 0, 0]], "relaxed_in": "revPBE", "starting_structure": "a measured one from the Crystallography Open Database"}, "notes_on_the_results": {"notes": ["Elastic constants in GPa (atoms relaxed under strains of about 2%): C₁₁ = 14.2, C₁₂ = 12.4, C₄₄ = 11.0.", "A polycrystal, by Hill's mean: bulk modulus 13.0 GPa, shear modulus 4.5 GPa, Young's modulus 12.1 GPa, Poisson's ratio 0.34. The crystal is so anisotropic that the mean is only a rough guide, since Reuss's and Voigt's bounds put the shear modulus between 2.0 and 7.0 GPa."]}, "run_times": {"this_calculation": ["Our DFT code, revPBE relaxation in a fixed cell for the elastic constants, 2 runs (1 atom, 27×27×27 k-mesh, 1 step): 3 s each on 4 vCPUs (AMD EPYC)."]}}